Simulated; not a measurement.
{"formula": "Al7BN8", "space_group": "Cm", "property": "a dopant's or impurity's charge states, levels and formation energy", "of": {"defect": "O on N's site", "site": ["N", "2a", 0.4203, 0, 0.671]}, "series": ["Guests on N's site in Al7BN8 (Cm)", "O on N's site in different crystals"], "results": {"r²SCAN": {"method": {"name": "r²SCAN supercell at one k-point, searched from several starting structures in PBEsol, corrected for its size, and set against HSE06's band edges, with the energies of the states that are stable or nearly so from a larger supercell of 240 atoms", "program": "VASP 6.6.1 for the supercells and the alignment of the band edges, and our DFT code for the host's permittivities, gap in HSE06 and competing phases, with our own scripts for the search, the relaxations and the size correction", "known_error": "As it's run here, 16 levels of single donors were 0.12 eV from measured ones on average, or 39% of their mean depth. It gave no value for 4 more, which may be the harder ones. The tests of the method as it's run here weren't blind: the calculation, and our rules for which values count, were refined after results on those cases had been seen, though nothing was fitted to them. With earlier builds and no larger supercell, a blind test missed our pass mark on 20 donors, whose depths were 0.15 eV from measured ones on average (75% of the mean depth). Formation energies were checked only for 8 interstitial 3d metals in Si, and were 0.43 eV (16%) from measured ones on average, and mostly too low.", "formation_energies": "They are VASP's, all lowered by 0.03 eV, which is our DFT code's difference from it on single points at a charge of +1, each with its own elements. That is because VASP's PAW files here are lighter."}, "values": {"host_band_gap_in_HSE06_eV": 5.08, "stable_charges": [1], "further_charges_may_be_stable": true, "transition_levels": [], "formation_energy_with_fermi_level_at_valence_band_top_eV": {"+1": -3.12}, "formation_energy_with_fermi_level_in_mid_gap_eV": -0.58, "growth_for_these_energies": {"favours_the_defect": "most", "chemical_potentials_from_elements_at_0_K_eV": {"O": -5.16, "N": -2.73}, "in_equilibrium_with": ["the phases into which the crystal would decompose, in its place", "solid B₆O from the Materials Project", "solid BN from the Materials Project", "solid AlN from the Materials Project", "solid Al₂O₃ from the Materials Project"]}}, "bader_charges": {"method": "Bader's partition of r²SCAN's density in our DFT code, on VASP's structures and spins, in units of e. They are usually much smaller than formal charges.", "doubt": "For this defect, or for many in silicon, our DFT code warned of the partition, or left some electrons in basins without a nucleus. So all these charges may be far off.", "by_the_cell's_charge": {"+1": {"guest": -1.75, "atom_that_it_replaces": -2.43, "nearest_neighbours": [{"element": "Al", "count": 3, "mean_charge": 2.52, "in_the_perfect_crystal": 2.5}]}, "−1": {"guest": -1.76, "atom_that_it_replaces": -2.43, "nearest_neighbours": [{"element": "Al", "count": 3, "mean_charge": 2.52, "in_the_perfect_crystal": 2.5}]}}}, "second_code": {"method": "Our DFT code repeated the stable states in r²SCAN as single points on VASP's structures and spins, with its own PAW files and its own energies of the elements. It then searched each for a lower electronic state, with the spin free and the atoms held. The structures, the band edges, any change in a larger supercell and any hydrogen-like estimate are taken from the first calculation, so those aren't checked.", "formation_energy_from_the_elements_in_mid_gap": {"VASP_eV": -2.98, "dft_eV": -3.01, "difference_as_percent": -1.0}, "search_by_charge": {"+1": "It found no state more than 0.05 eV lower.", "−1": "It found no state more than 0.05 eV lower."}}}, "HSE06": {"method": {"name": "HSE06 supercell at one k-point, with the atoms relaxed from where r²SCAN left them after a search in PBEsol, and corrected for its size, with r²SCAN's changes of energy in a larger supercell of 240 atoms", "program": "Our DFT code, after the semilocal runs in VASP 6.6.1, with our own scripts for the search, the relaxations and the size correction", "known_error": "As it's run here, 19 levels of single donors were 0.10 eV from measured ones on average, or 32% of their mean depth. It gave no value for 1 more, which may be the harder ones. The tests of the method as it's run here weren't blind: the calculation, and our rules for which values count, were refined after results on those cases had been seen, though nothing was fitted to them. With an earlier build of VASP, no larger supercell and the atoms held, a blind test missed our pass mark on 20 donors, whose depths were 0.13 eV from measured ones on average (59% of the mean depth)."}, "values": {"host_band_gap_eV": 5.04, "stable_charges": null, "transition_levels": [{"charges": "+1/-1", "above_valence_band_eV": null, "below_conduction_band_eV": null}]}}, "DD-RSH-CAM": {"method": {"name": "DD-RSH-CAM supercell at one k-point, with the atoms relaxed from where r²SCAN left them after a search in PBEsol, and corrected for its size, with r²SCAN's changes of energy in a larger supercell of 240 atoms", "program": "Our DFT code, after the semilocal runs in VASP 6.6.1, with our own scripts for the search, the relaxations and the size correction", "known_error": "As it's run here, 20 levels of single donors were 0.15 eV from measured ones on average, or 50% of their mean depth, and mostly too deep. The tests of the method as it's run here weren't blind: the calculation, and our rules for which values count, were refined after results on those cases had been seen, though nothing was fitted to them. With an earlier build of VASP, no larger supercell and the atoms held, a blind test missed our pass mark on 17 donors, whose depths were 0.19 eV from measured ones on average (79% of the mean depth)."}, "values": {"host_band_gap_eV": 5.9, "stable_charges": null, "transition_levels": [{"charges": "+1/-1", "above_valence_band_eV": null, "below_conduction_band_eV": null}]}}}, "agreement": "This defect has settled charges or levels only in r²SCAN, so no other functional confirms them.", "formation_energy_from_the_elements_in_mid_gap": {"about": "The guest comes from its element at 0 K, and any atom that it replaces returns to its own, so no compound limits their chemical potentials. The Fermi level is in the middle of HSE06's gap, and each method has its own lowest charge there. The elements have r²SCAN's structures and magnetic orders in each method, but for weak moments and moves worth under 0.05 eV, and any change that r²SCAN found in a larger supercell is added in each. Unless it's noted otherwise, the r²SCAN and rev-vdW-DF2 values are VASP's, shifted by our DFT code's difference from it on single points in r²SCAN. The HSE06 value comes from the same code and supercells as its levels, with no dispersion forces. The rev-vdW-DF2 value comes from single points in VASP on r²SCAN's structures and spins, at each charge within 0.5 eV of the lowest in r²SCAN. HSE06's and rev-vdW-DF2's formation energies haven't been checked against measurements.", "r²SCAN": {"program": "VASP, shifted towards our DFT code", "charge": 1, "energy_eV": -3.01}, "HSE06": {"program": "our DFT code", "charge": 1, "energy_eV": -2.93, "by_charge_with_fermi_level_at_valence_band_top_eV": {"+1": -5.45}}, "rev-vdW-DF2": {"program": "VASP, shifted towards our DFT code", "charge": 1, "energy_eV": -2.79}, "agreement": {"on_the_sign": "they agree", "spread_eV": 0.22, "spread_as_percent_of_the_mean_size": 8}}, "explaining_quantities": {"about": "These are for the first supercell, and the charges that came out stable, except those whose energy is only an estimate. Each functional relaxes from the last one's structure, and stops once it's predicted to gain under 8 meV more (16 in r²SCAN, after its first step), so distances may be a few hundredths of an Å off its own minimum, or still the last one's. One k-point can split bonds that should be equal, by as much as 6% for a soft centre in a narrow gap, and so a splitting of that size doesn't show a real distortion. A guest's move off its site may be false too. Orbitals are Kohn–Sham ones at the supercell's one k-point, which misses the band edges, and count from that functional's own valence-band top with no correction for the cell's charge, so they aren't transition levels. The nearest atoms needn't all be bonded.", "host_band_edges_on_r²SCAN's_structure_with_the_mean_potentials_aligned": {"r²SCAN": {"valence_band_top_eV": 0.0, "conduction_band_bottom_eV": 4.35}, "HSE06": {"valence_band_top_eV": -0.65, "conduction_band_bottom_eV": 4.43}}, "host_static_permittivity_in_r²SCAN_principal_values": [8.9, 9.5, 9.6], "r²SCAN": {"moments_and_shares": "within VASP's atomic spheres", "nearest_atoms_of_the_replaced_atom_Å": {"B": [1.63], "Al": [1.89, 1.91, 1.91]}, "by_charge": {"+1": {"no_atom_moved_in_this_functional": true, "nearest_atoms_Å": {"Al": [1.82, 1.82, 1.83], "B": [2.63]}, "guest_off_its_site_Å": 0.48, "largest_move_of_a_host_atom_Å": 0.51, "the_cell's_moment_μB": 0, "highest_filled_orbital": {"eV": -0.2, "percent_on_the_guest": 0}, "lowest_empty_orbital": {"eV": 4.79, "percent_on_the_guest": 0}}, "-1": {"is_settled": false, "nearest_atoms_Å": {"Al": [1.81, 1.81, 1.83], "B": [2.64]}, "guest_off_its_site_Å": 0.49, "largest_move_of_a_host_atom_Å": 0.55, "the_cell's_moment_μB": 0, "highest_filled_orbital": {"eV": 2.76, "percent_on_the_guest": 0}, "lowest_empty_orbital": {"eV": 4.76, "percent_on_the_guest": 1}}}}, "HSE06": {"moments_and_shares": "Hirshfeld's and Voronoi's, in our DFT code", "nearest_atoms_of_the_replaced_atom_Å": {"B": [1.63], "Al": [1.89, 1.91, 1.91]}, "by_charge": {"+1": {"is_settled": false, "nearest_atoms_Å": {"Al": [1.82, 1.82, 1.82], "B": [2.64]}, "guest_off_its_site_Å": 0.49, "largest_move_of_a_host_atom_Å": 0.53, "the_cell's_moment_μB": 0, "highest_filled_orbital": {"eV": -0.21, "percent_on_the_guest": 0}, "lowest_empty_orbital": {"eV": 5.51, "percent_on_the_guest": 0}}, "-1": {"is_settled": false, "nearest_atoms_Å": {"Al": [1.81, 1.81, 1.84], "B": [2.67]}, "guest_off_its_site_Å": 0.51, "largest_move_of_a_host_atom_Å": 0.56, "the_cell's_moment_μB": 0, "highest_filled_orbital": {"eV": 2.99, "percent_on_the_guest": 0}, "lowest_empty_orbital": {"eV": 5.52, "percent_on_the_guest": 1}}}}, "DD-RSH-CAM": {"moments_and_shares": "Hirshfeld's and Voronoi's, in our DFT code", "nearest_atoms_of_the_replaced_atom_Å": {"B": [1.63], "Al": [1.89, 1.91, 1.91]}, "by_charge": {"+1": {"is_settled": false, "nearest_atoms_Å": {"Al": [1.81, 1.81, 1.81, 2.67]}, "guest_off_its_site_Å": 0.53, "largest_move_of_a_host_atom_Å": 0.54, "the_cell's_moment_μB": 0, "highest_filled_orbital": {"eV": -0.22, "percent_on_the_guest": 0}, "lowest_empty_orbital": {"eV": 6.41, "percent_on_the_guest": 0}}, "-1": {"is_settled": false, "nearest_atoms_Å": {"Al": [1.8, 1.8, 1.83, 2.67]}, "guest_off_its_site_Å": 0.53, "largest_move_of_a_host_atom_Å": 0.56, "the_cell's_moment_μB": 0, "highest_filled_orbital": {"eV": 3.23, "percent_on_the_guest": 0}, "lowest_empty_orbital": {"eV": 6.45, "percent_on_the_guest": 1}}}}}, "structure": {"host": {"relaxed_in": "r²SCAN", "relaxed_by": "our DFT code", "cell": {"a": 9.766, "b": 6.092, "c": 7.183, "beta": 132.7}, "sites": [["Al", "2a", 0, 0, 0], ["Al", "2a", 0.0951, 0, 0.6771], ["Al", "2a", 0.5158, 0, 0.004], ["Al", "4b", 0.2637, 0.2519, 0.5113], ["Al", "4b", 0.3422, 0.2447, 0.1726], ["B", "2a", 0.5887, 0, 0.6741], ["N", "2a", 0.3234, 0, 0.0039], ["N", "2a", 0.4203, 0, 0.671], ["N", "2a", 0.7938, 0, 0.9766], ["N", "2a", 0.9055, 0, 0.6749], ["N", "4b", 0.0727, 0.2707, 0.5221], ["N", "4b", 0.1504, 0.2458, 0.1743]], "starting_structure": "an ordered model of a disordered alloy, made by putting other elements into a structure from the Materials Project or the Crystallography Open Database and relaxing it with the learned potential PET-OMat"}, "defect_in_r²SCAN": {"supercell_vectors_Å": [[9.766, 0.0, 0.005], [4.883, -9.137, 0.003], [-0.018, 0.0, -10.558]], "the_16_nearest_atoms_from_the_guest_by_charge_Å": {"+1": [["Al", -0.3, 0.0, 1.8], ["Al", -0.36, -1.57, -0.86], ["Al", -0.36, 1.57, -0.85], ["B", 2.63, 0.0, 0.03], ["Al", -2.7, 0.0, 0.05], ["N", -2.15, 0.0, 1.8], ["N", -2.25, -1.68, -0.78], ["N", -2.25, 1.68, -0.78], ["N", 0.28, 1.49, -2.58], ["N", 0.28, -1.48, -2.58], ["N", 0.33, -3.01, 0.03], ["N", 0.33, 3.01, 0.03], ["N", 0.29, -1.52, 2.65], ["N", 0.29, 1.53, 2.65], ["N", 2.69, 0.0, 1.58], ["N", 2.75, -1.35, -0.75]], "-1, not settled": [["Al", -0.35, 1.56, -0.85], ["Al", -0.35, -1.56, -0.85], ["Al", -0.26, 0.0, 1.82], ["B", 2.64, 0.0, -0.11], ["Al", -2.7, 0.0, 0.08], ["N", -2.12, 0.0, 1.82], ["N", -2.23, 1.68, -0.76], ["N", -2.24, -1.68, -0.76], ["N", 2.66, 0.0, 1.35], ["N", 0.28, 1.49, -2.58], ["N", 0.28, -1.49, -2.58], ["N", 0.33, -3.0, 0.04], ["N", 0.33, 3.0, 0.04], ["N", 0.31, -1.52, 2.67], ["N", 0.31, 1.52, 2.67], ["N", 2.77, 1.37, -0.84]]}}}, "notes": {"on all the methods": ["Charges from +1 to −1 were calculated, in a supercell of 96 atoms whose images lie 9.8 Å apart. There, at one mean-value k-point, away from Γ, VASP relaxed 69 defect structures with PBEsol, and then, with r²SCAN, the best at each charge that the defect held. A relaxation stops, often at its first step in the second functional, once it is predicted to gain under 4 meV more in the first or 8 meV in the second (16 after its first step), and that gain is counted. One that runs out of steps may have up to 50 meV left. The size correction (after Kumagai and Oba) uses a static permittivity of 8.9 to 9.6 by axis. Of the structures in PBEsol, 28 began from random distortions on the reported site, at charges of +1, 0 and −1. Where PBEsol left other forms near the best there, the lowest few were relaxed in r²SCAN too. That stage found no clearly lower state that is counted. Each of three sites of N had its own search through the charges. The numbers here are for the site N2, on which the defect costs least in PBEsol at a charge of +1. Of the six sites that N has, only three were calculated.", "The levels on the other sites are only for information, and are from r²SCAN's energies in the first supercell, counted from HSE06's valence-band top. On N4 it costs 0.50 eV more in mid-gap, and has (+1/−1) unsettled at 4.51 eV. On N6 it costs 0.57 eV more in mid-gap, and has (+1/−1) unsettled at 4.48 eV. So a lower state on another site may have been missed.", "Only the nearest neighbours are listed, so longer bonds may be left out.", "An element's sites are numbered in the order in which the structure lists them.", "Every value leaves out spin–orbit coupling, which in r²SCAN hardly changes the host's gap.", "The host was relaxed with its symmetry kept. On a coarser k-mesh that both codes took, VASP's gap with the supercell's PAW files differs from our DFT code's in HSE06 by −0.005 eV (−0.1%), and in DD-RSH-CAM by −0.019 eV (−0.3%).", "DD-RSH-CAM's share of exact exchange comes from the electronic permittivity in r²SCAN, and wasn't made self-consistent. Fitted to the screening in the random-phase approximation on r²SCAN's bands, its inverse range is 1.45 Å⁻¹.", "The search can still miss a lower structure. In 91 settled defects of a random sample, twelve further random starting structures at each charge that they held lowered the least energy at some Fermi level by over 0.1 eV in 11, in r²SCAN's first supercell. The median of those falls was 0.4 eV (17% of the gap), and the largest 1.9 eV. Counting unstable charges too, 27 of 424 states fell by over 0.1 eV. This record's values include no such further random structures.", "To scale any error here, 0.1 eV is 2% of this crystal's gap in HSE06. The tests and other runs of ours that the methods' notes cite mostly used earlier builds of the programs."], "on r²SCAN": ["Aligned by the mean electrostatic potential, HSE06's valence-band top lies 0.65 eV below r²SCAN's, and its conduction-band bottom 0.08 eV above r²SCAN's, whose gap is 4.35 eV with the supercell's settings. Unless it is said below, a deep level stays put while those edges move, so its depth changes by that edge's shift.", "With r²SCAN, VASP also relaxed the states that are stable or nearly so in a larger supercell, of 240 atoms whose images lie 14.4 Å apart, and corrected them likewise. That changed their energies by −0.01 eV at +1 and +0.12 eV at −1. The results include those changes, while the structures are the first cell's. Any other charge takes the change of the nearest one that was repeated. Counting from the valence-band top, the first cell alone gave (+1/−1) unsettled at 4.49 eV.", "At a charge of +1, it has 3 Al at 1.82 Å, where N had 1 B at 1.63 Å and 3 Al at 1.90 Å (of which 1 B is now 2.63 Å away), and lies 0.5 Å off the site. At a charge of −1, it has 3 Al at 1.82 Å, where N had 1 B at 1.63 Å and 3 Al at 1.90 Å (of which 1 B is now 2.64 Å away), and lies 0.5 Å off the site.", "These energies put the crystal 135 meV per atom above its competing phases of other formulas, so it is taken as level with them, which narrows the chemical potentials' range or fixes them.", "These further numbers aren't settled. A state at a charge of 0 isn't counted, since a carrier might trap itself more deeply. If it is counted, then by r²SCAN's own states, at +1, 0 and −1, the metastable (+1/0) lies 0.47 eV below the conduction-band bottom. At a charge of 0 the search for a trapped electron found one that is bound by 0.85 eV, but only 16% of it lies on its leading atom. The distortion that traps the electron costs 1.57 eV, so that its light would peak at 2.66 eV.", "At a charge of −1, but for the move of the conduction-band bottom to HSE06's, electrons are bound hardly more deeply than in the perfect crystal, if at all, and may lie on the host. So that charge isn't counted. Whether a charge more negative than +1 is stable isn't known, since that turns on an energy that this method can't give.", "These numbers aren't settled, and are only for information. With the Fermi level at the valence-band top, the formation energy came out at 5.99 eV at a charge of −1. Counted from the valence-band top, the runs put the level (+1/−1) at 4.55 eV.", "N₂ and O₂ are taken as no richer than at 1000 K and 1 bar, and all else is at 0 K. With the Fermi level less than 3.12 eV above the valence-band top its energy is below zero, so it would form until it had pushed the Fermi level back. No growth is in equilibrium with so unstable a crystal. ", "HSE06 often makes so wide a gap too narrow, by a few tenths of an eV or, in the widest, by over 2 eV, so levels may lie further from one edge or both than is given, and one just inside the true gap may be missed. The edges' error also passes into the formation energies of charged states, and of those with a shallow or localised carrier.", "The chemical potentials rest on energies at 0 K in r²SCAN, by our DFT code, of the elements, the host and any competing phases, each relaxed within its symmetry and searched for lower magnetic states in small cells. Those phases were picked from lists of known and predicted crystals by earlier calculations and learned potentials' estimates, so one may have been missed. Unmeasured cells that seem to be only the host with a little of the guest weren't counted."], "on HSE06": ["Our DFT code then relaxed the perfect cell and three of the defect's structures in HSE06, on the same lattice. The perfect cell's atoms moved by up to 0.01 Å, which gained 0.01 eV, and the defect's structures were given the same moves beforehand. The valence-band top and the gap of 5.04 eV are HSE06's by our DFT code for the crystal's own cell, whose atoms were relaxed likewise, but on a k-mesh and with its symmetry kept. That narrowed the gap by 0.04 eV.", "The study in r²SCAN has these doubts. At a charge of −1, but for the move of the conduction-band bottom to HSE06's, electrons are bound hardly more deeply than in the perfect crystal, if at all, and may lie on the host. So that charge isn't counted. Whether a charge more negative than +1 is stable isn't known, since that turns on an energy that this method can't give. The hybrid started only from its structures, so a level beside a charge of −1 isn't settled here either.", "At each structure's end our DFT code searched for a lower electronic state, with the net spin free. The atoms were held in that search, so it can miss a state that is lower only once they have moved. For the states that count it found none more than 0.03 eV lower.", "With r²SCAN, VASP also relaxed the states that are stable or nearly so in a larger supercell, of 240 atoms whose images lie 14.4 Å apart, and corrected them likewise. That changed their energies by −0.01 eV at +1 and +0.12 eV at −1. HSE06 wasn't run in that cell, and its energies at those charges are given the same changes. Any other charge takes the change of the nearest one that was repeated.", "As the Fermi level rises through the gap, the defect's charge seems to go from +1 to −1. (+1/−1) isn't settled: at a charge of 0, the search for a trapped electron found, as its lowest, one that has at most a quarter of its orbital on any one atom, and whose depth this method can't give. Such a carrier can still be a small polaron that one atom shares with its neighbours. By r²SCAN or r²SCAN+rVV10, with the self-interaction taken out, most that we examined had over two thirds of their orbital on seven atoms. Whatever that state's energy, the charges +1 and −1 cross 4.41 eV above the valence-band top and 0.63 eV below the conduction-band bottom, so the donor level is at least that deep. The charge of −1 may not be stable at all, since the state at a charge of 0 may lie lower.", "Counting from the valence-band top, the study from r²SCAN's energies, in HSE06's gap of 5.08 eV on r²SCAN's structure, has (+1/−1) unsettled at 4.55 eV. Not all of that study's levels are settled.", "At a charge of +1, it has 3 Al at 1.82 Å, where N had 1 B at 1.63 Å and 3 Al at 1.90 Å (of which 1 B is now 2.64 Å away), and lies 0.5 Å off the site. At a charge of −1, it has 3 Al at 1.82 Å, where N had 1 B at 1.63 Å and 3 Al at 1.90 Å (of which 1 B is now 2.67 Å away), and lies 0.5 Å off the site.", "The defect's own relaxation in HSE06 gained 0.01 eV at +1 and 0.02 eV at −1.", "These further numbers aren't settled. A state at a charge of 0 isn't counted, since a carrier is held only weakly or loosely, and a distortion that wasn't calculated might trap it. If it is counted, then by HSE06's own states, at +1, 0 and −1, the metastable (+1/0) lies 0.51 eV below the conduction-band bottom, and the uncounted state at a charge of 0 misses being stable by 0.12 eV.", "HSE06 often makes so wide a gap too narrow, by a few tenths of an eV or, in the widest, by over 2 eV, so levels may lie further from one edge or both than is given, and one just inside the true gap may be missed."], "on DD-RSH-CAM": ["Our DFT code then relaxed the perfect cell and three of the defect's structures in DD-RSH-CAM, on the same lattice. The perfect cell's atoms hardly moved. The valence-band top and the gap of 5.89 eV are DD-RSH-CAM's by our DFT code for the crystal's own cell, whose atoms were relaxed likewise, but on a k-mesh and with its symmetry kept. That hardly changed the gap. DD-RSH-CAM's share of exact exchange falls from 100% at short range to 23% at long range, which is the inverse of the crystal's electronic permittivity, and is half way between at 0.3 Å.", "The study in r²SCAN has these doubts. At a charge of −1, but for the move of the conduction-band bottom to HSE06's, electrons are bound hardly more deeply than in the perfect crystal, if at all, and may lie on the host. So that charge isn't counted. Whether a charge more negative than +1 is stable isn't known, since that turns on an energy that this method can't give. The hybrid started only from its structures, so a level beside a charge of −1 isn't settled here either.", "At each structure's end our DFT code searched for a lower electronic state, with the net spin free. The atoms were held in that search, so it can miss a state that is lower only once they have moved. For the states that count it found none more than 0.03 eV lower.", "With r²SCAN, VASP also relaxed the states that are stable or nearly so in a larger supercell, of 240 atoms whose images lie 14.4 Å apart, and corrected them likewise. That changed their energies by −0.01 eV at +1 and +0.12 eV at −1. DD-RSH-CAM wasn't run in that cell, and its energies at those charges are given the same changes. Any other charge takes the change of the nearest one that was repeated.", "As the Fermi level rises through the gap, the defect's charge seems to go from +1 to −1. (+1/−1) isn't settled: at a charge of 0, the search for a trapped electron found, as its lowest, one that has at most a quarter of its orbital on any one atom, and whose depth this method can't give. Such a carrier can still be a small polaron that one atom shares with its neighbours. By r²SCAN or r²SCAN+rVV10, with the self-interaction taken out, most that we examined had over two thirds of their orbital on seven atoms. Whatever that state's energy, the charges +1 and −1 cross 5.01 eV above the valence-band top and 0.88 eV below the conduction-band bottom, so the donor level is at least that deep. The charge of −1 may not be stable at all, since the state at a charge of 0 may lie lower.", "Counting from the valence-band top, the study from r²SCAN's energies, in HSE06's gap of 5.1 eV, has (+1/−1) unsettled at 4.55 eV. Not all of that study's levels are settled.", "At a charge of +1, it has 3 Al at 1.81 Å, where N had 1 B at 1.63 Å and 3 Al at 1.90 Å (of which 1 B is now 2.69 Å away), and lies 0.5 Å off the site. At a charge of −1, it has 3 Al at 1.81 Å, where N had 1 B at 1.63 Å and 3 Al at 1.90 Å (of which 1 B is now 2.70 Å away), and lies 0.5 Å off the site.", "The defect's own relaxation in DD-RSH-CAM gained 0.02 eV at +1 and 0.03 eV at −1.", "These further numbers aren't settled. A state at a charge of 0 isn't counted, since a carrier is held only weakly or loosely, and a distortion that wasn't calculated might trap it. If it is counted, then by DD-RSH-CAM's own states, at +1, 0 and −1, the metastable (+1/0) lies 0.77 eV below the conduction-band bottom, and the uncounted state at a charge of 0 misses being stable by 0.11 eV."]}, "run_times": ["HSE06 single point, with a search for lower states, in our DFT code (96 atoms): 18 s on one H200.", "HSE06 relaxation, with a search for lower states, in our DFT code (96 atoms): 14 s on one H200.", "HSE06 band edges of the host in our DFT code, 2 runs (16 atoms): 19 to 75 s each on 16 vCPUs (AMD EPYC, Intel Xeon).", "HSE06 relaxation of the host's own cell in our DFT code (16 atoms): 50 s on 8 vCPUs (AMD EPYC).", "HSE06 relaxation, with a search for lower states, in our DFT code, 3 runs (96 atoms): 376 to 1,386 s each on 8 vCPUs (Intel Xeon).", "DD-RSH-CAM single point, with a search for lower states, in our DFT code (96 atoms): 21 s on one H200.", "DD-RSH-CAM relaxation, with a search for lower states, in our DFT code (96 atoms): 23 s on one H200.", "DD-RSH-CAM band edges of the host in our DFT code, 2 runs (16 atoms): 28 to 124 s each on 16 vCPUs (AMD EPYC, Intel Xeon).", "DD-RSH-CAM relaxation of the host's own cell in our DFT code (16 atoms): 93 s on 8 vCPUs (AMD EPYC).", "DD-RSH-CAM relaxation, with a search for lower states, in our DFT code, 3 runs (96 atoms): 870 to 1,871 s each on 8 vCPUs (Intel Xeon).", "HSE06 single point of a reference in our DFT code, 2 runs (2 atoms): 6 to 10 s each on 8 vCPUs (AMD EPYC).", "r²SCAN single point, with a search for lower states, in our DFT code, 3 runs (96 atoms): 59 to 102 s each on 8 vCPUs (Intel Xeon).", "r²SCAN single point of a reference in our DFT code, 2 runs (2 atoms): 3 to 9 s each on 8 vCPUs (AMD EPYC)."]}